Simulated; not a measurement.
{"step": "SiF2N(CH3)2* → N(CH3)2* + SiF2*", "face": "IrSi(011)", "about": "Part of a network of reactions for the thermal atomic layer deposition of IrSi on itself. The slab was cut from the crystal at rev-vdW-DF2's lattice (a = 5.556, b = 3.295, c = 6.265 Å), and is 7.4 Å thick, with its lowest 50% of atoms held and Si outermost. In rev-vdW-DF2 it had the lowest surface energy, by only 1 to 3%, of 38 endings of 9 low-index faces that aren't polar, each in its smallest cell, at chemical potentials midway between those of the film's equilibria with its two neighbouring solids. In rev-vdW-DF2's tests of this slab with Cl, CO and an adatom, a finer k-mesh than the energies' moved an energy of adsorption by up to 0.03 eV (1.6%), and more held layers by 0.07 eV (4.1%), where the percentages are of those energies' mean size.", "method": "Plane-wave PAW DFT in our DFT code. rev-vdW-DF2 made the structures and vibrations, from starts that learned potentials proposed, and r²SCAN+rVV10, optB88-vdW and RPBE are single points on those structures. optB88-vdW is close kin to rev-vdW-DF2, so their agreement shows little, and RPBE has no dispersion, so it binds large fragments too weakly. A star marks what is adsorbed. Each fragment is alone in its cell on a clean face, where a film that grows is crowded and rough. Energies are electronic, with no zero-point energy unless they say so. The slab is Ir48Si48, with its lowest 48 atoms held, in a cell of 1.57 nm² by 25 Å, with a dipole correction. Its k-mesh is 2×2 shifted for structures and 2×2 shifted for energies, which are extrapolated from a Gaussian smearing of 0.2 eV. Each energy had a search for lower electronic states. rev-vdW-DF2's also tested for a magnet, and the other methods have spin only where it found one. Wavenumbers are with the slab held still, so by the reduced mass the stretch of a bond to one of its atoms is too low, by up to about half where that atom is much the lighter. Reactants and products are each at their lowest found, and apart, from runs that aren't among those timed here. Atoms count as bonded within 1.22 times the sum of their covalent radii plus 0.1 Å, and hollows of different stacking aren't told apart.", "search": "The learned potential PET-MAD began 18 scans and 40 guesses with the bonds half made, and refined the lowest, which it also tried at 24 other places. Another learned potential climbed from 32 copies of the lowest tops. DFT tried 4 of the lowest paths, and a lower one may exist. Moves between sites and conformers are taken to be faster than the step. One calculator jumped between all these structures, which is the likely cause of any warning on its trajectory's energy.", "known_errors": ["Against 15 barriers of small molecules on Ru, Rh, Ir and NiAl, derived from measurements (three are those of functionals that match molecular beams, one of them RPBE), the mean absolute error was 0.41 eV (46% of the mean size) in rev-vdW-DF2, 0.50 (55%) in r²SCAN+rVV10, 0.35 (39%) in optB88-vdW and 0.16 (18%) in RPBE. On average rev-vdW-DF2 put the 7 from the gas 0.56 eV (77%) too low, the 5 splittings on the surface 0.29 eV (31%) too low and the 3 recombinations 0.28 eV (22%) too high. In rev-vdW-DF2, 29 differences between them of over 0.2 eV (0.87 on average) were 58% off, and 86% had the right sign. So rev-vdW-DF2 missed our pass mark (0.2 eV and 25%, with differences under 50% off and 85% right in sign). RPBE met it. Trends between faces are barely tested. No measured case had a halogen, a precursor or a large ligand, or was on Mo or a silicide.", "A random 162 steps were searched again on PET-MAD alone, about three times as hard and from another seed. In rev-vdW-DF2 its top was over 0.1 eV lower (about 14% of a typical barrier) in 24, and that much higher in 11. Only 10 of the lower ones were converged saddles that lead to the products, and those were at most 0.5 eV lower.", "As a test of the program alone, VASP made r²SCAN+rVV10 single points on the same structures for 1099 steps of smaller fragments without spin. Its barriers differed from our DFT code's by a mean 0.004 eV (0.6% of their mean size), and by at most 0.03."], "outcome": "The top is a saddle that was converged on DFT's forces, with a negative curvature along its mode. DFT relaxations from its two sides gave the structures before and after it. Those could stop at 0.05 eV/Å, so either may be a shelf and no true minimum.", "top_above_the_reactants_eV": {"rev-vdW-DF2": 0.54, "r²SCAN+rVV10": 0.63, "optB88-vdW": 0.55, "RPBE": 0.49, "range": "0.14 eV, 25% of their mean size (0.09 eV without RPBE)"}, "reaction_energy_eV": {"rev-vdW-DF2": 0.38, "r²SCAN+rVV10": 0.43, "optB88-vdW": 0.4, "RPBE": 0.15, "range": "0.28 eV, 82% of their mean size (0.05 eV without RPBE)", "signs": "agree"}, "rates": {"about": "By transition-state theory, at kT/h over the highest in free energy of the top and the two sides, with no tunnelling, diffusion or count of equivalent paths. Where two fragments meet, a constant is per site, and is to be multiplied by both coverages. The adsorbate's atoms vibrate harmonically on a rigid slab, with imaginary modes and those under 50 cm⁻¹ raised to that, which understates the entropy of what is loosely bound.", "°C": [200, 300, 400], "forward": {"rev-vdW-DF2_zero_point_change_to_the_top_eV": -0.06, "rev-vdW-DF2_prefactor_over_the_top_at_300_°C_per_s": "1.4e+13", "log10_rate_constant_per_s": {"rev-vdW-DF2": [7.9, 8.9, 9.6], "r²SCAN+rVV10": [7.0, 8.1, 8.9], "optB88-vdW": [7.8, 8.8, 9.5], "RPBE": [8.5, 9.4, 10.0], "range": [1.5, 1.3, 1.1], "range_without_RPBE": [0.9, 0.8, 0.7]}}, "backward": {"rev-vdW-DF2_zero_point_change_to_the_top_eV": 0.01, "rev-vdW-DF2_prefactor_over_the_top_at_300_°C_per_s": "3.4e+11", "log10_rate_constant_per_s": {"rev-vdW-DF2": [9.7, 10.0, 10.2], "r²SCAN+rVV10": [9.3, 9.7, 9.9], "optB88-vdW": [9.8, 10.1, 10.3], "RPBE": [7.8, 8.4, 8.9], "range": [2.0, 1.7, 1.4], "range_without_RPBE": [0.5, 0.4, 0.4]}}}, "in_rev-vdW-DF2": {"apart": {"SiF2N(CH3)2*": "N to 1 Si; Si to 1 Ir and 1 Si", "N(CH3)2*": "N to 1 Si", "SiF2*": "Si to 2 Ir"}, "along_the_path": {"before": {"eV_against_the_top_on_the_structures_mesh": -0.55, "parting_N5–Si10_Å": 1.89, "bonded": "N to 1 Si; Si to 1 Ir and 1 Si"}, "top": {"eV_against_the_top_on_the_structures_mesh": 0.0, "parting_N5–Si10_Å": 2.73, "bonded": "N to 1 Si; Si to 2 Ir"}, "after": {"eV_against_the_top_on_the_structures_mesh": -0.12, "parting_N5–Si10_Å": 3.44, "bonded": "N to 1 Si; Si to 2 Ir"}}, "at_the_top": {"bonds_to_the_slab_Å": {"N5–Si(s)": [1.77], "Si10–Ir(s)": [2.35, 2.41]}, "own_bonds_Å": {"C1–N5": 1.46, "N5–C6": 1.46, "Si10–F11": 1.62, "Si10–F12": 1.61}, "bader_charge_e": -0.09, "bader_charges_e": {"C1": 0.33, "N5": -1.4, "C6": 0.33, "Si10": 2.29, "F11": -0.86, "F12": -0.86}, "work_function_eV": {"clean": 4.95, "with_it": 4.82}, "d_band_centre_of_the_bonded_atoms_when_clean_eV": -2.11, "largest_move_of_a_slab_atom_Å": 0.29, "wavenumbers_cm-1": "101i 54 95 96 117 158 182 199 215 220 244 287 291 340 388 535 808 834 925 1033 1070 1118 1135 1230 1383 1407 1412 1425 1432 1455 2878 2893 2954 2960 2993 2996", "structure_Å": "C1 0.00 0.00 2.75; H2 -0.23 0.50 3.70; H3 -0.93 -0.08 2.17; H4 0.37 -1.02 2.96; N5 0.99 0.78 2.01; C6 2.21 1.00 2.80; H7 2.71 0.04 3.03; H8 1.95 1.51 3.74; H9 2.92 1.62 2.24; Si10 0.07 3.27 1.34; F11 -1.03 2.63 2.33; F12 0.88 4.21 2.38; Si(s) 1.07 0.63 0.25; Ir(s) 1.26 2.93 -0.66; Ir(s) -1.32 4.01 -0.48"}}, "run_times": ["a search for a fragment's poses with the learned potential PET-MAD (108 atoms): 839 s on 16 vCPUs (Intel Xeon).", "a search for a step's saddles with the learned potential PET-MAD (108 atoms): 792 s on 16 vCPUs (Intel Xeon).", "rev-vdW-DF2 search for a saddle and its ends in our DFT code, with the learned potential PET-MAD choosing the steps, 2 runs (108 atoms): 748 to 1,172 s each on 16 vCPUs (AMD EPYC).", "rev-vdW-DF2 relaxation of a slab in our DFT code (96 atoms): 55 s on 16 vCPUs (AMD EPYC).", "rev-vdW-DF2 single point on a slab in our DFT code, with a search for lower electronic states, 3 runs (96 to 108 atoms): 29 to 1,302 s each on 16 vCPUs (AMD EPYC, Intel Xeon).", "r²SCAN+rVV10 single point on a slab in our DFT code, with a search for lower electronic states, 2 runs (96 to 108 atoms): 116 to 174 s each on 16 vCPUs (AMD EPYC).", "optB88-vdW single point on a slab in our DFT code, with a search for lower electronic states, 2 runs (96 to 108 atoms): 31 to 78 s each on 16 vCPUs (AMD EPYC).", "RPBE single point on a slab in our DFT code, with a search for lower electronic states, 2 runs (96 to 108 atoms): 21 to 35 s each on 16 vCPUs (AMD EPYC).", "searches for saddles and their ends with a learned potential, and not DFT (108 atoms): 9 s on one shared H100.", "rev-vdW-DF2 force constants of an adsorbate by finite differences in our DFT code, 2 runs (108 atoms): 707 to 746 s each on 16 vCPUs (AMD EPYC)."]}